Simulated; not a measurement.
{"formula": "Al5P3Se3", "space_group": "Pmm2", "property": "elastic stiffness", "method": {"name": "r²SCAN, from the stresses under strains of about 1% with the atoms relaxed, at 0 K", "program": "dft", "known_error": "In our tests of r²SCAN on semiconductors and insulators without moments, the bulk modulus was typically 6% from the measured one (167 crystals), and the shear modulus 4%, mostly too high (57)."}, "notes": ["The constants are the independent ones, in Voigt's notation, with x along a and y in the plane of a and b.", "The first three moduli are a polycrystal's, as Hill's means of Reuss's and Voigt's bounds, and they give the sound speeds and the Debye temperature. The hydrostatic bulk modulus is a single crystal's, in the limit of zero pressure. The minimum conductivity is Cahill's estimate of what vibrations alone would carry in the same solid fully disordered, at high temperature, and isn't the crystal's.", "An elastically stable crystal can still have unstable vibrations.", "The remaining notes are on the crystal's structure and ground state.", "The gap in r²SCAN is typically 20 to 30% too narrow, by our tests."], "structure": {"cell": {"a": 3.866, "b": 11.598, "c": 5.53}, "sites": [["Al", "1a", 0, 0, 0], ["Al", "2g", 0, 0.3379, 0.0051], ["Al", "2h", 0.5, 0.1642, 0.4965], ["P", "1c", 0.5, 0, 0.7499], ["P", "2g", 0, 0.1679, 0.2482], ["Se", "1b", 0, 0.5, 0.2512], ["Se", "2h", 0.5, 0.3387, 0.7344]], "relaxed_in": "r²SCAN", "starting_structure": "a calculated one, made by putting other elements into a structure from the Materials Project or the Crystallography Open Database and relaxing it with the learned potential PET-OMat"}, "values": {"bulk_modulus_GPa": 60.6, "shear_modulus_GPa": 34.7, "young_modulus_GPa": 87.4, "poisson_ratio": 0.26, "elastically_stable": true, "elastic_constants_GPa": {"C11": 132, "C12": 16.7, "C13": 42.7, "C22": 121, "C23": 40.6, "C33": 92.8, "C44": 40.5, "C55": 48.9, "C66": 17.4}, "density_g_per_cm3": 3.11, "hydrostatic_bulk_modulus_GPa": 60.5, "bulk_modulus_bounds_GPa": [60.5, 60.7], "shear_modulus_bounds_GPa": [31.6, 37.8], "universal_anisotropy_index": 0.98, "bulk_over_shear_modulus": 1.75, "young_moduli_along_x_y_z_GPa": [113, 103, 68.6], "linear_compressibilities_along_x_y_z_per_TPa": [4.89, 5.54, 6.1], "longitudinal_sound_speed_km_per_s": 5.86, "transverse_sound_speed_km_per_s": 3.34, "mean_sound_speed_km_per_s": 3.71, "debye_temperature_K": 391, "minimum_lattice_thermal_conductivity_W_per_m_K": 0.87}, "ground_state": {"method": "r²SCAN", "program": "dft", "energy_above_hull_meV_per_atom": 5, "magnetic_order": "none"}, "run_times": {"this_property": ["r²SCAN relaxation in a fixed cell for the elastic constants, 6 runs (11 atoms, 72 k-points): from 13 s (4 steps) to 22 s (5 steps) on 16 vCPUs (AMD EPYC), summing to 1.8 min.", "r²SCAN relaxation in a fixed cell for the elastic constants (11 atoms, 72 k-points, 3 steps): 30 s on 4 vCPUs (AMD EPYC).", "Together these used 31 vCPU-minutes."]}}